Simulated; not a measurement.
{"formula": "NaOsO3", "space_group": "Pnma", "property": "the elastic constants, and the bulk, shear and Young's moduli, in HSE06", "method": {"name": "small strains in HSE06, starting from the crystal as relaxed in HSE06", "program": "dft", "run_in": "HSE06", "as_run": ["The DFT code strained the relaxed crystal in HSE06. Its stresses aren't corrected for its coarse k-mesh, since we make no such correction for a magnetic insulator."], "in_general": "The crystal is relaxed in HSE06, with D3 dispersion if its ground state is in HSE06+D3 or has layers, chains or molecules, and strained slightly along each independent direction, in its magnetic order. Each cell's atoms are relaxed on a coarse k-mesh, and r²SCAN's change of stress on a fine one corrects for that, except in magnetic, correlated or nearly gapless insulators. The moduli are Hill's means at 0 K. The DFT code relaxes the crystal and each strained cell's atoms, and gives the stresses. Our own scripts combine them and fit the constants."}, "notes": ["The DFT code strained the relaxed crystal in HSE06. Its stresses aren't corrected for its coarse k-mesh, since we make no such correction for a magnetic insulator."], "values": {"bulk_modulus_in_HSE06_in_GPa": 171, "shear_modulus_in_HSE06_in_GPa": 105, "Young's_modulus_in_HSE06_in_GPa": 261}, "structure": {"cell": {"a": 5.367, "b": 7.561, "c": 5.322}, "sites": [["Na", "4c", 0.0314, 0.25, 0.4931], ["Os", "4a", 0, 0, 0], ["O", "4c", 0.4882, 0.25, 0.5743], ["O", "8d", 0.2123, 0.5378, 0.7112]], "relaxed_in": "HSE06", "starting_structure": "a calculated one from the Materials Project"}, "notes_on_the_results": {"notes": ["Elastic constants in GPa (atoms relaxed under strains of about 1%, x along a and y in the plane of a and b): C₁₁ = 305, C₁₂ = 77.2, C₁₃ = 147, C₂₂ = 387, C₂₃ = 59.0, C₃₃ = 286, C₄₄ = 79.1, C₅₅ = 161, C₆₆ = 82.9.", "A polycrystal, by Hill's mean: bulk modulus 171 GPa, shear modulus 105 GPa, Young's modulus 261 GPa, Poisson's ratio 0.25."]}, "run_times": {"this_calculation": ["HSE06 relaxation in a fixed cell for the elastic constants, 7 runs (20 atoms, 32 k-points, spin-polarised): from 31 s (1 step) to 78 s (4 steps) on 16 vCPUs (AMD EPYC), summing to 6.9 min."]}}